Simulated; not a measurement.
{"formula": "LiPmPtSn", "space_group": "F-43m", "property": "relaxed structure and formation energy", "method": {"name": "r²SCAN", "program": "our DFT code", "known_error": "On compounds of trivalent lanthanides with 4f in the core in our tests, it missed measured volumes by 1.5% and five formation enthalpies by 0.1 eV per atom on average. Its competing phases and elements may have used any of our builds. Put on one zero, their energies agreed within 0.13 meV per atom in nine of ten, but about one magnetic run in fifty ended in another state."}, "notes": ["A learned potential took the relaxation's first steps, and DFT finished it. No distortion of lower symmetry was looked for, except any that an order of spins or orbitals brings, so the crystal may be unstable against one.", "The values with spin–orbit coupling rest on a further run, with no atom moved. All the others leave it out. In our tests on six compounds, our DFT code and VASP differed by 0.01 eV per atom on average in the coupling's effect on the formation energy.", "The hull is built from a list of measured and predicted phases of these elements, in the same method. Most of those were relaxed by a learned potential and then loosely by DFT, which in a few left the potential's cell as it was.", "The density takes Pm's mass number as 145.", "Our list of phases has no other structure of this formula, so none was compared.", "Pm is calculated as trivalent, with its 4f electrons held in the core, so their moment and levels are left out. Its PAW file is pslibrary's, regenerated with an added f projector that was set by agreement with VASP.", "Holding 4f in the core leaves false steps in formation energy from one lanthanide to the next. The energy above the hull mostly cancels these steps. A frozen 4f shell overstates the lanthanides' contraction. In our r²SCAN tests against measured cells, insulators' volumes were typically 2% too large with Pr or Nd and 1 to 2% too small with Dy to Tm, against 0.5% too large with Y, La or Lu.", "Promethium has no stable isotope, so this crystal is radioactive.", "In an intermetallic compound, boride, carbide or silicide of a transition metal, the gap in r²SCAN can be too wide as well as too narrow.", "Its values with spin–orbit coupling are our DFT code's without it, plus the changes that VASP finds in r²SCAN, since our DFT code can't add it with our PAW files that hold 4f electrons in the core."], "values": {"formation_energy_eV_per_atom": -0.958, "energy_above_hull_meV_per_atom": 0, "band_gap_eV": 0.85, "gap_is_direct": false, "least_direct_gap_eV": 1.5, "density_g_per_cm3": 9.8, "volume_Å3_per_atom": 19.72, "magnetic_order_without_4f_moments": "none", "formation_energy_with_spin_orbit_eV_per_atom": -0.945, "band_gap_with_spin_orbit_eV": 0.84, "least_direct_gap_with_spin_orbit_eV": 1.37, "dimensions_of_bonding": 3, "is_polar": false, "nearest_neighbours_Å": {"Li–Pm": 2.95, "Li–Sn": 2.95, "Pm–Pt": 2.95}, "neighbours": {"Li": "4 Pm at 2.95 Å, 4 Sn at 2.95 Å and 6 Pt at 3.40 Å", "Pm": "4 Pt at 2.95 Å, 4 Li at 2.95 Å and 6 Sn at 3.40 Å", "Pt": "4 Pm at 2.95 Å, 4 Sn at 2.95 Å and 6 Li at 3.40 Å", "Sn": "4 Li at 2.95 Å, 4 Pt at 2.95 Å and 6 Pm at 3.40 Å"}, "lowest_mixture_of_other_formulas": [{"formula": "PmPtSn", "space_group": "P-62m", "share_of_atoms": 0.5, "formation_energy_eV_per_atom": -1.16, "structure_is_by_analogy": true}, {"formula": "Li3Sn", "space_group": "R-3m", "share_of_atoms": 0.333, "formation_energy_eV_per_atom": -0.432, "structure_is_from": "our own calculations"}, {"formula": "PmPt", "space_group": "Cmcm", "share_of_atoms": 0.167, "formation_energy_eV_per_atom": -1.279, "structure_is_by_analogy": true}], "energy_above_that_mixture_meV_per_atom": -21}, "structure": {"cell": {"a": 6.807}, "sites": [["Li", "4a", 0, 0, 0], ["Pm", "4c", 0.25, 0.25, 0.25], ["Pt", "4b", 0.5, 0.5, 0.5], ["Sn", "4d", 0.75, 0.75, 0.75]], "relaxed_in": "r²SCAN", "before_relaxation": {"source": "a calculated one from the Open Quantum Materials Database", "space_group": "F-43m", "cell": {"a": 6.831}, "sites": [["Li", "4a", 0, 0, 0], ["Pm", "4c", 0.25, 0.25, 0.25], ["Pt", "4b", 0.5, 0.5, 0.5], ["Sn", "4d", 0.75, 0.75, 0.75]]}}, "notes_on_the_results": {"notes": ["The formation energy is relative to bcc Li, double hcp Pm, fcc Pt and grey Sn.", "No moments survive from a start with parallel spins.", "The band gap is indirect, from a point near k = (0.24, 0.24, 0) to X. The least direct gap lies at a point near k = (0.25, 0.19, 0). Here k is in the reciprocal axes of the conventional cell.", "In VASP's r²SCAN, the gap with spin–orbit coupling is 0.83 eV, against 0.84 eV without it."]}, "run_times": {"relaxation_and_ground_state": ["The learned potential PET-OMat, first guess at the structure, which DFT may not use (4 atoms): 9 s on 4 vCPUs (AMD EPYC).", "Our DFT code, r²SCAN single point, 2 runs (4 atoms): 4 s (5×5×5 k-mesh, spin-polarised) and 7 s (8×8×8 k-mesh) on 4 vCPUs (Intel Xeon).", "Our DFT code, r²SCAN relaxation (4 atoms, 5×5×5 k-mesh, 4 steps): 4 s on 4 vCPUs (Intel Xeon).", "Our DFT code, r²SCAN single point with band energies, 5 runs (4 atoms, 7×7×7 k-mesh): from 4 s (bands at 29 k-points) to 8 s (bands at 30 k-points) on 4 vCPUs (Intel Xeon), summing to 29 s."]}}